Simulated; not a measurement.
{"formula": "Rb2Li2GeS4", "space_group": "C2/c", "property": "refractive index and optical absorption", "method": {"name": "r²SCAN+rVV10 by independent particles, moved to HSE06's gap, without excitons, local fields, phonons or spin–orbit coupling", "program": "dft", "known_error": "In our tests on 54 crystals with direct gaps over 1.2 eV, it missed the refractive index measured below the gap by 3% on average, while Abbe numbers were about a quarter too high, and absorption near the edge was often only half the measured."}, "notes": ["The onsets share the error of HSE06's gap. In our tests on 150 semiconductors to which it gave 1 to 4 eV, HSE06 missed the measured gap by 0.3 eV on average, and was up to about 1 eV too narrow in ionic ones.", "The remaining notes are on the crystal's structure and ground state.", "The gap in r²SCAN+rVV10 is typically 20 to 30% too narrow, by our tests."], "values": {"refractive_index_at_long_wavelengths": 1.96, "electronic_permittivity": 3.84, "refractive_index_at_589_nm": 2.02, "refractive_index_at_589_nm_by_polarisation": {"at 55° from c": 2.0, "along b": 2.03, "at 32° from a": 2.03}, "birefringence_at_long_wavelengths": 0.029, "birefringence_at_589_nm": 0.032, "abbe_number": 22, "onset_of_direct_absorption_at_1_per_μm_eV": 4.13, "onset_above_band_gap_eV": 0.3, "onset_of_direct_absorption_at_10_per_μm_eV": 4.37, "direct_absorption_at_589_nm_per_μm": 0, "efficiency_of_an_ideal_solar_cell_0.5_μm_thick_by_direct_absorption_percent": 0.0}, "structure": {"cell": {"a": 7.308, "b": 22.688, "c": 5.811, "beta": 113.42}, "sites": [["Rb", "4e", 0, 0.063, 0.25], ["Rb", "4e", 0, 0.8034, 0.25], ["Li", "4e", 0, 0.3674, 0.25], ["Li", "4e", 0, 0.4942, 0.25], ["Ge", "4e", 0, 0.6255, 0.25], ["S", "8f", 0.1887, 0.4345, 0.0716], ["S", "8f", 0.1971, 0.3216, 0.6332]], "relaxed_in": "r²SCAN+rVV10", "starting_structure": "a guess, made by putting other elements into another crystal's structure, and relaxing or resizing it with learned potentials"}, "ground_state": {"method": "r²SCAN+rVV10", "program": "dft", "energy_above_hull_meV_per_atom": 0, "magnetic_order": "none"}, "notes_on_the_results": {"notes": ["Every transition is moved up by 0.71 eV, which makes the least direct gap 3.84 eV, as in HSE06. That is also its band gap, to within 0.02 eV.", "The transition across r²SCAN+rVV10's least direct gap, at Γ, is weak: its Kane energy 2|p|²/m is 0.04 eV, as a mean over polarisations. The first transition at that point whose mean Kane energy is 1 eV or more lies 0.35 eV higher.", "Some polarisation reaches 1 per μm at 4.09 eV, and at 4.26 eV all of them do, a spread of 0.17 eV. The first polarisation lies at 57° from c and the last at 31° from a, 88° apart.", "Up to 11 eV, the mean ε₂, smoothed by 0.1 eV, has peaks of 2.1 at 4.9 eV, 8.0 at 7.5 eV and 5.8 at 8.9 eV."]}, "run_times": {"this_property": ["HSE06 single point with band energies (18 atoms, 15 k-points, bands at 7 k-points): 24 s on 16 vCPUs (Intel Xeon).", "r²SCAN+rVV10 single point with independent-particle optics (18 atoms, 40 k-points, 143 bands, k·p interpolation between the k-points): 2.0 min on 4 vCPUs (Intel Xeon).", "r²SCAN+rVV10 single point with independent-particle optics (18 atoms, 40 k-points, 1 k-point for the optics, 36 empty bands): 62 s on 4 vCPUs (Intel Xeon).", "Together these used 19 vCPU-minutes."]}}